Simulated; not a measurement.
{"formula": "YAgSeS", "space_group": "P2_1", "property": "elastic stiffness", "method": {"name": "r²SCAN, from the stresses under strains of about 1% with the atoms relaxed, at 0 K", "program": "dft", "known_error": "In our tests of r²SCAN on semiconductors and insulators without moments, the bulk modulus was typically 6% from the measured one (167 crystals), and the shear modulus 4%, mostly too high (57)."}, "notes": ["The constants are the independent ones, in Voigt's notation, with x along a and y in the plane of a and b.", "The first three moduli are a polycrystal's, as Hill's means of Reuss's and Voigt's bounds, and they give the sound speeds and the Debye temperature. The hydrostatic bulk modulus is a single crystal's, in the limit of zero pressure. The minimum conductivity is Cahill's estimate of what vibrations alone would carry in the same solid fully disordered, at high temperature, and isn't the crystal's.", "An elastically stable crystal can still have unstable vibrations.", "The remaining notes are on the crystal's structure and ground state.", "r²SCAN puts Cu's and Ag's filled d levels too high, so such a compound's gap is typically 0.6 to 1.1 eV too narrow, and can close."], "structure": {"cell": {"a": 4.185, "b": 6.666, "c": 6.667, "beta": 91.06}, "sites": [["Ag", "2a", 0.0009, 0, 0.2519], ["Y", "2a", 0.2267, 0.4922, 0.2648], ["Se", "2a", 0.2782, 0.1967, 0.9499], ["S", "2a", 0.261, 0.7945, 0.5489]], "relaxed_in": "r²SCAN", "starting_structure": "a calculated one from the Open Quantum Materials Database"}, "values": {"bulk_modulus_GPa": 64.7, "shear_modulus_GPa": 30.2, "young_modulus_GPa": 78.5, "poisson_ratio": 0.3, "elastically_stable": true, "elastic_constants_GPa": {"C11": 91.1, "C12": 47.0, "C13": 46.7, "C22": 102, "C23": 51.6, "C33": 100, "C44": 44.0, "C55": 30.6, "C66": 30.8, "C15": -1.7, "C25": 0.0, "C35": -3.0, "C46": 0.1}, "density_g_per_cm3": 5.5, "hydrostatic_bulk_modulus_GPa": 64.5, "bulk_modulus_bounds_GPa": [64.5, 64.9], "shear_modulus_bounds_GPa": [29.5, 31.0], "universal_anisotropy_index": 0.25, "bulk_over_shear_modulus": 2.14, "young_moduli_along_x_y_z_GPa": [62.4, 68.0, 66.4], "linear_compressibilities_along_x_y_z_per_TPa": [6.21, 4.51, 4.79], "longitudinal_sound_speed_km_per_s": 4.37, "transverse_sound_speed_km_per_s": 2.35, "mean_sound_speed_km_per_s": 2.62, "debye_temperature_K": 273, "minimum_lattice_thermal_conductivity_W_per_m_K": 0.62}, "ground_state": {"method": "r²SCAN", "program": "dft", "energy_above_hull_meV_per_atom": 20, "magnetic_order": "none"}, "run_times": {"this_property": ["r²SCAN relaxation in a fixed cell for the elastic constants, 5 runs (8 atoms, 90 k-points): from 31 s (4 steps) to 53 s (5 steps) on 4 vCPUs (AMD EPYC), summing to 3.3 min.", "r²SCAN relaxation in a fixed cell for the elastic constants, 4 runs (8 atoms, 90 k-points, 4 steps): 15 to 22 s each on 16 vCPUs, summing to 67 s.", "Together these used 31 vCPU-minutes."]}}